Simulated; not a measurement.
{"formula": "La2Si3O9", "space_group": "C2/m", "property": "orbital make-up of the electronic states", "method": {"name": "r²SCAN, with Löwdin's projections of the states", "program": "our DFT code", "known_error": "In our tests on 61 crystals, our DFT code and VASP agreed within 0.05 eV on a centre and 1 point on a share nine times in ten, but another choice of orbitals often changes a share by 10 to 60% of itself, and typically moves a centre by 0.1 eV, or by 0.3 for an early metal's d and 0.7 for a metal's p."}, "notes": ["Our DFT code projects the states on free atoms' orbitals, made orthogonal by Löwdin's method, and our own script averages over energy, so counts and shares are approximate.", "A shell's centre is the mean energy of the middle 80% of its filled states, over all its element's atoms, and its marks are the means around their 10% and 90% points. Its count includes its share of the bonds, so a formally empty shell has one too.", "What a shell has below the lowest energy that is counted, as in the 2s bands of N, O and F, is left out, so its count can be short.", "Energies are from the valence-band top, and states are counted down to −12 eV. A shell may have gaps between its marks, so its centre is a mean and needn't be a level. Weight in a distant band can pull a mark far out, and the centre too.", "The shares of the highest filled and the lowest empty state are means over any states that are degenerate with them. Those within 0.3 eV can differ, since a flatter band nearby can outweigh that state.", "The rest of the states lies in shells that aren't named, such as most elements' outer s, or in no orbital, as between the atoms. Most metals' empty p shells aren't projected on, so their neighbours' counts and shares take in part of that weight.", "The d shell of La is wide enough to take in part of the neighbours' states, so its weight in the filled states can be too high.", "The f shell of La is empty in the free atom, so its count is mixed in from other states, and its weight in the filled states depends much on the projection.", "r²SCAN puts the empty f levels of La too low, so their share of the lowest empty states can be too high.", "The remaining notes are on the crystal's structure and ground state.", "The gap in r²SCAN is typically 20 to 30% too narrow, by our tests."], "caution": "The crystal's structure or ground state is in some doubt; see the notes after the results.", "values": {"filled_shells": {"La 5d": {"electrons_per_atom": 1.1, "centre_eV": -2.77, "lower_mark_eV": -5.3, "upper_mark_eV": -0.9}, "La 4f": {"electrons_per_atom": 0.2, "centre_eV": -1.73, "lower_mark_eV": -4.5, "upper_mark_eV": -0.3}, "Si 3p": {"electrons_per_atom": 0.9, "centre_eV": -4.82, "lower_mark_eV": -7.1, "upper_mark_eV": -2.4}, "O 2p": {"electrons_per_atom": 5.0, "centre_eV": -2.71, "lower_mark_eV": -6.1, "upper_mark_eV": -0.7}}, "shares_within_0.3_eV_of_the_valence_band_top_percent": {"O 2p": 91, "La 5d": 4, "La 4f": 2, "the rest": 3}, "shares_within_0.3_eV_of_the_conduction_band_bottom_percent": {"La 4f": 91, "La 5d": 6, "O 2p": 1, "Si 3p": 1, "the rest": 1}, "shares_of_the_highest_filled_state_percent": {"O 2p": 93, "La 4f": 3, "La 5d": 2, "the rest": 1}, "shares_of_the_lowest_empty_state_percent": {"La 4f": 53, "La 5d": 40, "O 2p": 3, "the rest": 3}}, "structure": {"cell": {"a": 16.621, "b": 5.489, "c": 7.393, "beta": 111.34}, "sites": [["La", "4i", 0.1135, 0, 0.7141], ["La", "4i", 0.2102, 0, 0.3296], ["Si", "4g", 0, 0.2367, 0], ["Si", "4i", 0.3314, 0, 0.9566], ["Si", "4i", 0.4316, 0, 0.5732], ["O", "4h", 0, 0.2976, 0.5], ["O", "4i", 0.0222, 0, 0.1703], ["O", "4i", 0.2635, 0, 0.7375], ["O", "4i", 0.2877, 0, 0.1155], ["O", "4i", 0.4761, 0, 0.8238], ["O", "8j", 0.1083, 0.2541, 0.0134], ["O", "8j", 0.1436, 0.2792, 0.4876]], "relaxed_in": "r²SCAN", "starting_structure": "a calculated one from the Materials Project"}, "ground_state": {"method": "r²SCAN", "program": "our DFT code", "energy_above_hull_meV_per_atom": 72, "magnetic_order": "none"}, "notes_on_the_results": {"notes": ["The remaining notes are on the crystal's structure and ground state.", "The crystal's relaxation began in space group P-1 with 28 atoms in the primitive cell, and ended within 0.03 Å of the higher symmetry of space group C2/m.", "Another structure of this formula, one from the Materials Project in space group P6_3/m, lies 29 meV per atom below the crystal."]}, "run_times": {"this_property": ["Our DFT code, r²SCAN single point with density of states (28 atoms, 80 k-points, 616-point k-mesh for the density of states): 78 s on 16 vCPUs (AMD EPYC)."]}}